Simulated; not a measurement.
{"formula": "Sc6As3SeS2", "space_group": "C2/m", "property": "Bader charges", "method": {"name": "r²SCAN, with Bader's analysis of the density", "program": "our DFT code", "known_error": "In our tests on over 100 crystals, our DFT code's and VASP's mean charges of an element differed by 0.01 e in the median, and by about 0.3 e at most, in perchlorates, where our DFT code's match a calculation with all the electrons."}, "notes": ["A Bader charge is not an oxidation state: in a salt it's usually smaller, and in an alloy it also counts how the atoms share the space.", "Our own script averages the atoms' charges, and gives any maximum of the density on a bond between two like atoms of a non-metal or metalloid to those atoms.", "Electrons between the atoms, as in an electride, count as an atom's unless the density has a maximum there."], "values": {"mean_charges_e": {"Sc": 1.66, "As": -1.79, "Se": -1.45, "S": -1.56}, "mean_basin_volumes_Å3": {"Sc": 11.0, "As": 29.1, "Se": 28.7, "S": 26.4}}, "structure": {"cell": {"a": 16.61, "b": 3.811, "c": 7.629, "beta": 103.21}, "sites": [["Sc", "4i", 0.1675, 0, 0.0827], ["Sc", "4i", 0.1709, 0, 0.5864], ["Sc", "4i", 0.4988, 0, 0.2401], ["As", "2a", 0, 0, 0], ["As", "4i", 0.3349, 0, 0.6673], ["Se", "2c", 0, 0, 0.5], ["S", "4i", 0.3326, 0, 0.1662]], "relaxed_in": "r²SCAN", "starting_structure": "a calculated one from the Alexandria database"}, "ground_state": {"method": "r²SCAN", "program": "our DFT code", "energy_above_hull_meV_per_atom": 12, "magnetic_order": "none"}, "run_times": {"this_property": ["Our DFT code, r²SCAN single point with Bader charges (12 atoms, 450 k-points): 17 s on 16 vCPUs (AMD EPYC)."]}}